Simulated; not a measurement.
{"formula": "ScMgIn6", "space_group": "P4/mmm", "property": "relaxed structure and formation energy", "method": {"name": "r²SCAN", "program": "dft", "known_error": "On alloys and other crystals with few anions or none in our tests, it missed measured formation enthalpies by 0.05 eV per atom and volumes by 1.5% on average. Its competing phases and elements may have used any of our builds. Put on one zero, their energies agreed within 0.13 meV per atom in nine of ten, but about one magnetic run in fifty ended in another state."}, "notes": ["A learned potential took the relaxation's first steps, and DFT finished it. No distortion of lower symmetry was looked for, except any that an order of spins or orbitals brings, so the crystal may be unstable against one.", "The hull is built from a list of measured and predicted phases of these elements, in the same method. Most of those were relaxed by a learned potential and then loosely by DFT, which in a few left the potential's cell as it was.", "In our tests the cohesive energies of 22 transition metals missed by 0.4 eV per atom on average, and a compound carries its elements' errors in proportion.", "The states at the Fermi level are averaged over about 0.1 eV.", "A label such as In1 counts that element's sites, in the structure's order.", "The formation energy is relative to hcp Sc (ferromagnetic in r²SCAN, unlike the real metal; the moments lower that metal by about 40 meV per Sc atom), hcp Mg and tetragonal In.", "Our list of phases has no other structure of this formula, so none was compared."], "values": {"formation_energy_eV_per_atom": -0.201, "energy_above_hull_meV_per_atom": 41, "cohesive_energy_eV_per_atom": 2.72, "band_gap_eV": 0.0, "states_at_fermi_level_per_eV_per_atom": 0.53, "unenhanced_sommerfeld_coefficient_mJ_per_K2_per_mol_of_atoms": 1.25, "density_g_per_cm3": 6.73, "volume_Å3_per_atom": 23.39, "magnetic_order": "none", "dimensions_of_bonding": 3, "is_polar": false, "nearest_neighbours_Å": {"Mg–In": 3.19, "In–In": 3.2, "Sc–In": 3.2}, "neighbours": {"Sc": "12 In (8 at 3.20 and 4 at 3.24 Å) [cuboctahedron]", "Mg": "12 In (8 at 3.19 and 4 at 3.24 Å) [cuboctahedron]", "In1": "8 In at 3.20 Å, 2 Sc at 3.24 Å and 2 Mg at 3.24 Å [cuboctahedron]", "In2": "2 Mg at 3.19 Å, 8 In (4 at 3.20, 2 at 3.23 and 2 at 3.25 Å) and 2 Sc at 3.20 Å [cuboctahedron]"}, "lowest_mixture_of_other_formulas": [{"formula": "Mg2In5", "space_group": "P4/mbm", "share_of_atoms": 0.438, "formation_energy_eV_per_atom": -0.096, "structure_is_by_analogy": true}, {"formula": "ScIn4", "space_group": "Im-3m", "share_of_atoms": 0.312, "formation_energy_eV_per_atom": -0.324, "structure_is_from": "our own calculations"}, {"formula": "ScIn3", "space_group": "Pm-3m", "share_of_atoms": 0.25, "formation_energy_eV_per_atom": -0.396, "structure_is_from": "the Materials Project"}], "energy_above_that_mixture_meV_per_atom": 41}, "structure": {"cell": {"a": 6.479, "c": 4.457}, "sites": [["Sc", "1a", 0, 0, 0], ["Mg", "1c", 0.5, 0.5, 0], ["In", "2f", 0, 0.5, 0], ["In", "4k", 0.2506, 0.2506, 0.5]], "relaxed_in": "r²SCAN", "before_relaxation": {"source": "a calculated one from the Alexandria database", "space_group": "P4/mmm", "cell": {"a": 6.487, "c": 4.58}, "sites": [["Sc", "1a", 0, 0, 0], ["Mg", "1c", 0.5, 0.5, 0], ["In", "2f", 0, 0.5, 0], ["In", "4k", 0.2483, 0.2483, 0.5]]}}, "notes_on_the_results": {"notes": ["No lower state came from starting with parallel or opposed spins."]}, "run_times": {"relaxation_and_ground_state": ["The learned potential PET-MAD, first guess at the structure, which DFT may not use (8 atoms): 9 s on 4 vCPUs (Intel Xeon).", "r²SCAN single point, 10 runs: from 5 s (8 atoms, 192 k-points, light settings) to 17 s (16 atoms, 96 k-points, spin-polarised, light settings) on 4 vCPUs (AMD EPYC), summing to 1.7 min.", "r²SCAN single point (16 atoms, 80 k-points, spin-polarised, light settings): 8 s on 16 vCPUs (AMD EPYC).", "r²SCAN relaxation (8 atoms, 192 k-points, 5 steps): 19 s on 4 vCPUs (AMD EPYC).", "r²SCAN single point with band energies (8 atoms, 216 k-points, bands at 138 k-points): 8 s on 16 vCPUs (AMD EPYC).", "Together these used 13 vCPU-minutes."]}}